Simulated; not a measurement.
{"reaction": "TeH(NEt2) → TeH2 + EtN=CHMe", "what": "β-Hydride elimination from NEt2 in (diethylamido)hydridotellurium, in the gas", "ligands": {"NEt2": "diethylamido"}, "about": "Each species is calculated as one uncharged molecule in vacuum, in its lowest form found, whatever its form in a real solid, liquid or vapour. Molecules are chosen to fill series, and some have never been made.", "series": ["β-Hydride elimination from NEt2 in MH(NEt2), in the gas", "β-Hydride elimination from X in TeHX, in the gas"], "method": {"program": "The DFT code, in Gaussian basis sets, with all electrons and scalar relativity (X2C).", "structures": "Shapes, conformers and spins were searched with the learned potential OrbMol-v2. The lowest few of each spin were then relaxed in PBE0-D3(BJ), which also gave the harmonic vibrations. That used x2c-TZVPPall on C and H, and the energies' basis on other atoms.", "energies": "Single points on those structures, each with a search for lower electronic states, in x2c-TZVPPall (quadruple zeta from K on) with added diffuse functions, and with no counterpoise correction. Open shells are unrestricted, and so is a singlet where that lowers it. Each species has the spin that is lowest in ωB97M-V, which is the main method. ωB97M(2) is a double hybrid.", "CCSD(T)": "On restricted Hartree–Fock orbitals, in x2c-TZVPPall, plus MP2's change on going to x2c-QZVPPall with added diffuse functions. Hf to Hg instead have cc-pwCVTZ-PP and cc-pwCVQZ-PP, with core potentials. The valence is correlated, with any shells just under it, and the rest is frozen. It isn't extrapolated to a complete basis.", "thermal_terms": "An ideal gas at 1 bar, of rigid rotors with PBE0-D3(BJ)'s unscaled harmonic vibrations. The entropy of modes under about 100 cm⁻¹ is damped by Grimme's formula. Only one conformer counts, so entropies and free energies of floppy molecules are rough. All the methods share these terms, and the spin–orbit shift.", "charges_and_bond_orders": "Intrinsic charges and spin populations come from the DFT code's own form of intrinsic atomic orbitals, and bond orders are Wiberg–Mayer indices in similar orbitals.", "spin_orbit_coupling": "Its shift is that of self-consistent two-component PBE0, in a triple-zeta basis with spin–orbit core potentials on heavy atoms. A light degenerate radical has its first-order lowering instead, and a free F, Cl or Br atom has its hydride's shift plus that lowering (an atom's from the DFT code's built-in PBE atom)."}, "check_against_measurements": "This kind of step is unchecked, as the check had no such case. On 16 measured enthalpies of reductive elimination (of H2, CH4, SiH4 or a halogen, mostly from groups 13 and 14), ωB97M-V is off by a mean of 11 kJ/mol (3.7%), and passes the marks that were set beforehand.", "check_of_the_search": "Of 139 random reactions that were searched again, with 2.5 times the effort and other random starts, 0 of 263 species and 2 of 32 saddles came out over 4 kJ/mol lower. The largest fall in a barrier was 41 kJ/mol (13%). The reaction enthalpies moved by a mean of 0.1 kJ/mol (0.04%). That leaves out 1 whose repeat hadn't ended.", "products_less_reactants": {"enthalpy_at_298_K_kJ_per_mol": {"ωB97M-V": 18.7, "PBE0-D3(BJ)": 27.0, "r²SCAN-D4": 17.3, "ωB97M(2)": 22.0, "CCSD(T)": 20.0}, "agreement": "The 5 values agree on its sign. They span 10 kJ/mol, or 52% of ωB97M-V's.", "its_parts_kJ_per_mol": {"ωB97M-V electronic energy": 36.4, "spin–orbit shift": 0.4, "PBE0-D3(BJ) zero-point energy": -22.3, "heating to 298 K": 4.2}, "PBE0-D3(BJ)_entropy_at_298_K_J_per_mol_K": 167, "ωB97M-V_Gibbs_energy_at_1_bar_kJ_per_mol": {"298 K": -31, "500 K": -65, "700 K": -99}, "D3(BJ)_dispersion's_part_of_PBE0's_value_kJ_per_mol": 16.2}, "barrier": {"path": "One step, in the reactant's spin, in which a hydrogen moves from the ligand's β carbon to the centre, through a four-membered ring. No other mechanism was searched, and one may be faster.", "no_result": "The learned potential OrbMol-v2 found a saddle point, but neither PBE0-D3(BJ) nor ωB97M-V gave one from it that joins these reactants and products. That doesn't show that there is none."}, "species": [{"species": "TeH(NEt2)", "name": "(diethylamido)hydridotellurium", "formula": "C4H11NTe", "spin": "singlet", "starts_relaxed": {"by the learned potential": 36, "by DFT, until clearly higher": 3}, "in_PBE0-D3(BJ)": {"bonds_to_the_centre": [{"ligand": "H", "count": 1, "distances_Å": {"Te–H": 1.678}, "bond_order": 0.94, "relaxed_force_constant_N_per_m": 244, "ligand's_intrinsic_charge_e": -0.06}, {"ligand": "NEt2", "count": 1, "distances_Å": {"Te–N": 2.016}, "bond_order": 0.92, "relaxed_force_constant_N_per_m": 250, "ligand's_intrinsic_charge_e": -0.25}], "angles_degrees": {"H–Te–N": [99]}, "centre's_charge_e": {"intrinsic": 0.31, "Bader": 0.66}, "dipole_moment_D": 1.14, "highest_filled_level_eV": -6.19, "orbital_gap_eV": 5.37, "zero_point_energy_kJ_per_mol": 381.5, "entropy_at_298_K_J_per_mol_K": 392, "strongest_harmonic_infrared_bands_[cm⁻¹,km/mol]": [[694, 39], [2044, 88], [2975, 49], [3016, 42], [3126, 75]], "atoms_Å": "Te 0.000 0.000 0.000; H 0.151 0.039 -1.671; C -1.429 -2.828 -1.675; C -1.251 -2.669 -0.175; N -0.033 -1.999 0.262; C 1.188 -2.729 -0.052; C 2.353 -2.345 0.832; H -0.618 -3.408 -2.119; H -1.464 -1.855 -2.170; H -2.365 -3.346 -1.892; H -1.251 -3.658 0.300; H -2.099 -2.120 0.239; H 0.955 -3.789 0.106; H 1.476 -2.632 -1.110; H 2.099 -2.486 1.883; H 2.631 -1.299 0.686; H 3.223 -2.960 0.596"}}, {"species": "TeH2", "name": "tellurium dihydride", "formula": "H2Te", "spin": "singlet", "starts_relaxed": {"by the learned potential": 8, "by DFT, until clearly higher": 3}, "in_PBE0-D3(BJ)": {"bonds_to_the_centre": [{"ligand": "H", "count": 2, "distances_Å": {"Te–H": 1.656}, "bond_order": 1.0, "relaxed_force_constant_N_per_m": 276, "ligand's_intrinsic_charge_e": -0.01}], "angles_degrees": {"H–Te–H": [90]}, "centre's_charge_e": {"intrinsic": 0.01, "Bader": 0.42}, "dipole_moment_D": 0.21, "highest_filled_level_eV": -6.61, "orbital_gap_eV": 5.82, "zero_point_energy_kJ_per_mol": 31.2, "entropy_at_298_K_J_per_mol_K": 228, "strongest_harmonic_infrared_bands_[cm⁻¹,km/mol]": [[885, 11], [2166, 65]], "atoms_Å": "Te 0.000 0.000 0.000; H -1.625 -0.121 -0.298; H 0.257 -1.462 -0.734"}}, {"species": "EtN=CHMe", "name": "N-ethylethanimine", "formula": "C4H9N", "smiles": "CC=NCC", "spin": "singlet"}], "run_times": ["search over shapes, conformers and spins, with the learned potential OrbMol-v2, 3 runs (3 to 17 atoms): 14 to 105 s each on 4 vCPUs (AMD EPYC).", "PBE0-D3(BJ) relaxations and vibrations, in the DFT code (17 atoms): 213 s on 8 vCPUs (AMD EPYC).", "single points in four functionals, with PBE0's charges and bond orders, in the DFT code (17 atoms): 138 s on 8 vCPUs (AMD EPYC).", "PBE0-D3(BJ) relaxations and vibrations, in the DFT code, 2 runs (3 to 14 atoms): 23 to 26 s each on 4 vCPUs (AMD EPYC).", "single points in four functionals, with PBE0's charges and bond orders, in the DFT code, 2 runs (3 to 14 atoms): 13 to 47 s each on 4 vCPUs (AMD EPYC).", "PBE0 single points without and with spin–orbit coupling, in the DFT code, 3 runs (3 to 17 atoms): 3 to 17 s each on 4 vCPUs (AMD EPYC).", "CCSD(T) in a triple-zeta basis, and MP2 in a quadruple-zeta one, in the DFT code, 2 runs (14 to 17 atoms): 19 to 181 s each on 16 vCPUs (AMD EPYC).", "CCSD(T) in a triple-zeta basis, and MP2 in a quadruple-zeta one, in the DFT code (3 atoms): 4 s on 4 vCPUs (AMD EPYC).", "search for the saddle point, with the learned potential OrbMol-v2 (17 atoms): 256 s on 4 vCPUs (AMD EPYC).", "PBE0-D3(BJ) saddle search and vibrations, in the DFT code (17 atoms): 679 s on 8 vCPUs (AMD EPYC).", "ωB97M-V saddle search, relaxations and vibrations, in the DFT code (17 atoms): 612 s on 16 vCPUs (AMD EPYC)."]}